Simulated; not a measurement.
{"formula": "Au2BiSb", "space_group": "R-3m", "property": "Mössbauer parameters", "of": {"nucleus": "121Sb"}, "method": {"name": "r²SCAN+rVV10", "program": "dft", "known_error": "In our tests its isomer shifts missed 16 measured ones by 0.5 mm/s on average, and its quadrupole couplings missed 83 measured ones of various elements, three of them Sb's, by 10% in the median."}, "notes": ["The parameters are for atoms at rest. Velocities are for the γ ray of 37.13 keV. The coupling is eQVzz, for the ground level's tabulated quadrupole moment Q of −543 mb (Stone, IAEA, INDC(NDS)-0833, 2021).", "The isomer shift is against InSb, from the density at the nucleus by a straight line that is fitted to the measured shifts of 16 sites. In our tests that line put InSb itself at +0.47 mm/s, and not at zero. How well it ranks similar crystals hasn't been tested.", "Spin–orbit coupling is left out, which can move the gradients at and beside Au, Bi and Sb. In our tests it moved some heavy elements' by next to nothing, and Bi's in Bi₂Se₃ by over half."], "structure": {"cell": {"a": 4.079, "c": 19.885}, "sites": [["Au", "6c", 0, 0, 0.2446], ["Bi", "3a", 0, 0, 0], ["Sb", "3b", 0, 0, 0.5]], "relaxed_in": "r²SCAN+rVV10", "starting_structure": "a calculated one from the Alexandria database"}, "values": {"sites": {"Sb": {"isomer_shift_mm_per_s": -1.64, "quadrupole_coupling_mm_per_s": -0.44, "Vzz_1e21_V_per_m2": 0.99, "asymmetry": 0, "Vzz_axis": "along c"}}}, "ground_state": {"method": "r²SCAN+rVV10", "program": "dft", "energy_above_hull_meV_per_atom": 31, "magnetic_order": "none"}, "notes_on_the_results": {"notes": ["By Löwdin's projections, Sb's valence shell holds 1.85 s and 3.47 p electrons, of which the p orbital along the axis of Vzz holds 1.15 electrons, and the two across it 1.16 each on average. These counts move charge from anions to cations, so they compare only between sites with like neighbours, and to about 0.03 electron. In our tests an imbalance of under 0.2 electron followed the gradient poorly. In a few test crystals an s electron was worth about −19 mm/s of shift, and a p electron +1."]}, "run_times": {"this_property": ["r²SCAN+rVV10 single point with electric field gradients, 2 runs (4 atoms): 11 s (4,000 k-points) and 20 s (10,976 k-points) on 16 vCPUs (AMD EPYC).", "r²SCAN+rVV10 single point (4 atoms, 2,560 k-points): 37 s on 4 vCPUs (AMD EPYC).", "Together these used 11 vCPU-minutes."]}}